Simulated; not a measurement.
{"formula": "LiLa2VO6", "space_group": "P-1", "property": "Seebeck coefficient against doping and temperature", "of": {"carriers": "holes"}, "method": {"name": "Boltzmann equation at a constant relaxation time, on HSE06's bands with spin–orbit coupling, as our own script fitted them to its levels and r²SCAN's", "program": "The DFT code and BoltzTraP2 26.3.1", "known_error": "In our only tests with gaps over 1 eV in r²SCAN, on three oxides and TiCoSb, whose gaps reach 2.2 eV, it fell short of all 14 measured coefficients, typically by a third. Our checks add no k-points between the lines that a note describes, so a value can occasionally be off by several times what they show, above all where many bands cross near an edge, as in a supercell."}, "notes": ["Each mass is that of one parabolic band with as many holes and the same conductivity or Seebeck coefficient.", "While one sign of carrier conducts, the coefficient depends on how the relaxation time changes with energy, and not on its length. The second set of values has scattering in proportion to the density of states, which in doped crystals missed measurements by more, nearly always falling short, and sometimes had the wrong sign.", "Doping only moves the Fermi level in the static crystal's bands, which is crude at 10²¹ per cm³. Phonon drag and polarons are left out, and whether the crystal can be so doped or so heated isn't calculated.", "The remaining notes are on the crystal's structure and ground state.", "In a chromate or an alkali metal's vanadate, the gap in r²SCAN can be too wide, as four were by 15 to 23% in our tests."], "caution": "Some of these results are doubtful; see the notes after them.", "structure": {"cell": {"a": 5.822, "b": 5.81, "c": 8.52, "alpha": 98.07, "beta": 100.77, "gamma": 92.75}, "sites": [["Li", "2i", 0.1648, 0.1644, 0.5003], ["La", "2i", 0.2098, 0.475, 0.8511], ["La", "2i", 0.2951, 0.0393, 0.1498], ["V", "2i", 0.2903, 0.6787, 0.4394], ["O", "2i", 0.0045, 0.7497, 0.9978], ["O", "2i", 0.0746, 0.8569, 0.3668], ["O", "2i", 0.1721, 0.4017, 0.3591], ["O", "2i", 0.3435, 0.7261, 0.6441], ["O", "2i", 0.4737, 0.2405, 0.6387], ["O", "2i", 0.4934, 0.248, 0.9929]], "relaxed_in": "r²SCAN", "starting_structure": "a measured one from the Crystallography Open Database"}, "values": {"net_doping_per_cm3": [1e+18, 1e+19, 1e+20, 1e+21], "seebeck_coefficient_microvolt_per_K": {"300 K": [715, 517, 321, 143], "600 K": [789, 590, 392, 196], "900 K": [820, 621, 423, 224]}, "seebeck_coefficient_with_scattering_by_density_of_states_microvolt_per_K": {"300 K": [659, 461, 265, 97], "600 K": [744, 545, 348, 159], "900 K": [792, 594, 396, 203]}, "seebeck_coefficient_by_axis_microvolt_per_K": {"best conducting": {"300 K": [705, 506, 311, 138], "600 K": [787, 589, 391, 198], "900 K": [818, 620, 422, 223]}, "second": {"300 K": [737, 539, 342, 152], "600 K": [791, 592, 394, 193], "900 K": [822, 623, 424, 226]}, "third": {"300 K": [null, null, null, null], "600 K": [null, null, null, null], "900 K": [null, null, null, null]}}, "conductivity_over_relaxation_time_1e18_per_ohm_m_s": {"300 K": [0.01, 0.1, 1.0, 10], "600 K": [0.009, 0.09, 0.9, 8.6], "900 K": [0.0075, 0.075, 0.75, 7.1]}, "conductivity_over_relaxation_time_by_axis_1e18_per_ohm_m_s": {"best conducting": {"300 K": [0.021, 0.21, 2.1, 19], "600 K": [0.018, 0.18, 1.7, 17], "900 K": [0.015, 0.15, 1.5, 14]}, "second": {"300 K": [0.0095, 0.096, 0.97, 11], "600 K": [0.0093, 0.093, 0.93, 9.0], "900 K": [0.0078, 0.078, 0.78, 7.4]}, "third": {"300 K": [null, null, null, null], "600 K": [null, null, null, null], "900 K": [null, null, null, null]}}, "fermi_level_below_the_valence_band_top_eV": {"300 K": [-0.15, -0.09, -0.03, 0.05], "600 K": [-0.36, -0.24, -0.12, 0.02], "900 K": [-0.58, -0.41, -0.23, -0.03]}, "conductivity_mass_in_electron_masses": {"300 K": [2.8, 2.8, 2.8, 2.8], "600 K": [3.1, 3.1, 3.1, 3.3], "900 K": [3.7, 3.7, 3.8, 3.9]}, "seebeck_mass_in_electron_masses": {"300 K": [5.6, 5.6, 5.6, 5.7], "600 K": [4.9, 4.9, 4.9, 4.6], "900 K": [4.2, 4.2, 4.1, 3.9]}, "highest_power_factor_over_relaxation_time_1e10_W_per_m_K2_s": {"300 K": 21, "600 K": 33, "900 K": 36}, "doping_at_that_power_factor_per_cm3": {"300 K": 1e+21, "600 K": 1e+21, "900 K": 1e+21}, "seebeck_coefficient_at_that_power_factor_microvolt_per_K": {"300 K": 143, "600 K": 196, "900 K": 224}, "gap_of_these_bands_eV": 4.47}, "ground_state": {"method": "r²SCAN", "program": "dft", "energy_above_hull_meV_per_atom": 0, "magnetic_order": "none"}, "notes_on_the_results": {"notes": ["The bands are r²SCAN's, corrected by a fit to HSE06's own levels at 40 k-points. Near the edges the fit misses a point that is left out of it by about 2 meV, on average.", "The bands have a gap of 4.47 eV, against a gap of 3.31 eV in r²SCAN with spin–orbit coupling. HSE06 places f bands only roughly, so these results would be unreliable if the narrow f bands of La lay near a band edge, which this calculation doesn't tell.", "Within 0.3 eV of their top, the valence bands have maxima at the zone-boundary point k = (0.5, 0, 0) (one valley), at the zone-boundary point k = (0, 0.5, −0.5) (one valley, 0.04 eV lower), at the zone-boundary point k = (0, 0.5, 0) (one valley, 0.07 eV lower), at the zone-boundary point k = (0.5, 0, 0) (one valley, 0.08 eV lower) and further off at other points. Here k is in the reciprocal axes of the conventional cell. Valleys with a barrier of under 15 meV between them count as one. Where two bands cross, the interpolation can make the crossing look like a valley.", "The sums count the calculated bands' states within 1.2 eV of the band edges, with BoltzTraP2's limit on the Fermi function's argument (fd._FD_XMAX) set to 60. For the second set, our script finds the mean squared velocity at each energy in bins of 0.005 meV, on up to eight randomly shifted k-meshes.", "BoltzTraP2 interpolated the bands from 859 k-points that symmetry leaves distinct, and misses further points near the edges by about 1 meV. The crystal's lattice planes lie up to 8.3 Å apart, so each k-point near a band edge was put on a line of 16 across the zone, at right angles to those planes. As a check, the sums were repeated with lines of half as many, and with a Fourier series that is smoother from one line to the next, each time with other random shifts. That changes the given tables of Seebeck coefficients and conductivities by 1% or less, with a coefficient's size taken as at least 86 μV/K and at most 500. The values along an axis are null wherever it conducts under 2% as well as the best, since the fit's errors of a few meV can exceed the bands' own dispersion along it.", "The values without an axis are for grains of all orientations side by side. In so low a symmetry the axes are the conductivity's principal ones, which are found anew at each doping and temperature. It can conduct under 5% as well along the third as it does at best, so the coefficient there is of little use.", "The highest power factor is sought among the dopings of 10¹⁷ to 10²¹ per cm³ that give the coefficient the carriers' own sign, and leave the Fermi level within 0.5 eV of the gap. At 300, 600 and 900 K it is still rising at one of those limits."]}, "run_times": {"this_property": ["r²SCAN+SOC single point with band energies, 7 runs (20 atoms, 36 k-points): from 19 s (bands at 10 k-points) to 65 s (bands at 75 k-points) on 16 vCPUs (AMD EPYC), summing to 5.2 min.", "Gaussian-process model of a hybrid's correction to the bands, 3 runs: 3 s each on 4 vCPUs (Intel Xeon), summing to 9 s.", "HSE06+SOC single point with band energies, 3 runs (20 atoms, 18 k-points, light settings): from 1.9 min (bands at 9 k-points) to 2.6 min (bands at 12 k-points) on 16 vCPUs (AMD EPYC), summing to 6.6 min.", "r²SCAN+SOC single point with band energies, 6 runs (20 atoms, 36 k-points): from 1.8 min to 2.4 min (both of those: bands at 87 k-points) on 16 vCPUs (Intel Xeon), summing to 13 min.", "BoltzTraP2, band interpolation and Boltzmann transport, 3 runs (20 atoms, 15 bands): from 25 s (431 irreducible k-points) to 28 s (859 irreducible k-points) on 4 vCPUs (AMD EPYC), summing to 81 s.", "BoltzTraP2, band interpolation and search for valleys (20 atoms, 15 bands, 344 irreducible k-points): 3 s on 4 vCPUs (AMD EPYC).", "Together these used 6.7 vCPU-hours."]}}